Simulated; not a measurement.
{"formula": "SrBiS2F", "space_group": "P4/nmm", "property": "self-trapping of a carrier as a small polaron", "of": {"carrier": "hole"}, "method": {"name": "r²SCAN+rVV10 supercell at one k-point, searched from several distortions in PBEsol, with the carrier's self-interaction avoided by taking its energy from an orbital of the distorted, neutral cell and its forces from a run with a twentieth of it, and corrected for the cell's size", "program": "VASP 6.6.1, with our DFT code for the permittivities, and pydefect 0.10.1 for the correction", "known_error": "In 34 cases in oxides and halides, of which only three were free holes, it agreed with measurement on whether a carrier traps itself."}, "notes": ["A starting distortion around a single atom was calculated for S, Bi and F, and for no other element.", "The values leave out spin–orbit coupling.", "The remaining notes are on the crystal's structure and ground state.", "The ground state's two gaps alone don't show whether spin–orbit coupling has inverted the bands.", "Without spin–orbit coupling, the gap in r²SCAN+rVV10 of a compound of Pb, Bi or Po can be far wider than the real one, as it is in PbTe and Bi₂Te₃.", "With spin–orbit coupling a gap in r²SCAN+rVV10 is usually too narrow, unless the bands are inverted, so it needn't be nearer the real one than the gap without."], "caution": "Some of these results are doubtful; see the notes after them.", "values": {"trapping_energy_eV": 0.0}, "structure": {"origin_choice": 2, "cell": {"a": 4.03, "c": 13.905}, "sites": [["Sr", "2c", 0.25, 0.25, 0.1031], ["Bi", "2c", 0.25, 0.25, 0.6315], ["S", "2c", 0.25, 0.25, 0.3891], ["S", "2c", 0.25, 0.25, 0.81], ["F", "2a", 0.75, 0.25, 0]], "relaxed_in": "r²SCAN+rVV10", "starting_structure": "a measured one from the Crystallography Open Database"}, "ground_state": {"method": "r²SCAN+rVV10", "program": "our DFT code", "energy_above_hull_meV_per_atom": 0, "magnetic_order": "none"}, "notes_on_the_results": {"notes": ["By its imaginary polar vibration the perfect crystal would distort at 0 K, and these numbers are for the undistorted form.", "The supercell has 80 atoms, and its images lie 11.4 Å apart. In that cell, at one mean-value k-point, away from Γ, VASP relaxed six starting distortions with PBEsol, and then with r²SCAN+rVV10 the two lowest that stayed localised and the likeliest that didn't. In r²SCAN+rVV10, at that k-point, the undistorted cell's highest filled orbital is 64% on S and 36% on Bi, counting only what lies within spheres about the atoms. The hole's level is the energy of the highest filled orbital of the distorted, neutral cell.", "A localised hole is only metastable, and costs 0.19 eV more than a free one at the valence-band top. So the trapping energy is given as 0. Its level lies 0.35 eV above that edge, and the distortion costs 0.46 eV. The distortion lowers the energy by 0.08 eV even without the hole, and that is subtracted from what it gains.", "61% of its orbital is on one S, with 18% in all on two more S nearby. The first S's bond to Bi, of 2.49 Å, lengthens by 0.16 Å, and its 4 bonds to Sr, of 3.09 Å, lengthen by 0.10 Å.", "These energies already include pydefect's correction for the cell's small size, mostly for the ions' polarisation beyond it. It lowers the hole's energy by 0.16 eV and deepens its level by 0.34 eV, but those parts depend on the supercell, and only the totals belong to the crystal. The correction uses a high-frequency permittivity of 4.9 to 13.1 by axis, and a static permittivity taken as 15 to over 200 by axis. In our DFT code's perturbation theory with r²SCAN a polar vibration is imaginary, at 76i cm⁻¹, so the crystal has no static permittivity of its own, and that vibration is taken as real and very soft."]}, "run_times": {"this_property": ["Our DFT code, r²SCAN single point, 2 runs (10 atoms): 7 s (36 k-points) and 11 s (243 k-points) on 4 vCPUs (AMD EPYC).", "Our DFT code, r²SCAN single point with band energies, 5 runs (10 atoms, 36 k-points): from 6 s (bands at 8 k-points) to 10 s (bands at 41 k-points) on 4 vCPUs (AMD EPYC), summing to 38 s.", "Our DFT code, r²SCAN DFPT Γ-point phonons, permittivity and Born charges with their ground state (10 atoms, 128 k-points, 2,000-point k-mesh for the density and further k-points of its own for the field's response): 80 s on 16 vCPUs (AMD EPYC).", "pydefect, finite-size charge corrections, 6 runs: 7 to 27 s each on 4 vCPUs (AMD EPYC), summing to 98 s."]}}